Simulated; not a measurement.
{"formula": "Eu2TeI2", "space_group": "R-3m", "property": "Bader charges", "method": {"name": "r²SCAN+rVV10, with Bader's analysis of the density", "program": "our DFT code", "known_error": "In our tests on over 100 crystals, our DFT code's and VASP's mean charges of an element differed by 0.01 e in the median, and by about 0.3 e at most, in perchlorates, where our DFT code's match a calculation with all the electrons."}, "notes": ["A Bader charge is not an oxidation state: in a salt it's usually smaller, and in an alloy it also counts how the atoms share the space.", "Our own script averages the atoms' charges, and gives any maximum of the density on a bond between two like atoms of a non-metal or metalloid to those atoms.", "The values leave out spin–orbit coupling.", "The remaining notes are on the crystal's structure and ground state.", "r²SCAN can make the volume of a compound of divalent Eu 5% too small.", "r²SCAN puts europium's filled 4f states too high, so the real gap may be much wider than r²SCAN's.", "The ground state's two gaps alone don't show whether spin–orbit coupling has inverted the bands.", "With spin–orbit coupling a gap in r²SCAN+rVV10 is usually too narrow, unless the bands are inverted, so it needn't be nearer the real one than the gap without.", "r²SCAN+rVV10 can choose the wrong magnetic order, or give one to a crystal that really has none."], "caution": "The crystal's structure or ground state is in some doubt; see the notes after the results.", "values": {"mean_charges_e": {"Eu": 1.43, "Te": -1.41, "I": -0.73}, "mean_basin_volumes_Å3": {"Eu": 22.1, "Te": 47.8, "I": 53.0}}, "structure": {"cell": {"a": 4.619, "c": 32.3}, "sites": [["Eu", "6c", 0, 0, 0.3918], ["Te", "3a", 0, 0, 0], ["I", "6c", 0, 0, 0.2184]], "relaxed_in": "r²SCAN+rVV10", "starting_structure": "a calculated one from the Alexandria database"}, "ground_state": {"method": "r²SCAN+rVV10", "program": "our DFT code", "energy_above_hull_meV_per_atom": 9, "magnetic_order": "ferromagnetic", "kind_of_order_is_decided_in_this_method": false}, "notes_on_the_results": {"notes": ["The remaining notes are on the crystal's structure and ground state.", "The magnetic order is undecided, since the lowest states are too close to rank with confidence."]}, "run_times": {"this_property": ["Our DFT code, r²SCAN+rVV10 single point with Bader charges (5 atoms, 242 k-points, spin-polarised): 36 s on 4 vCPUs (AMD EPYC)."]}}